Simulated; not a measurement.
{"formula": "CuAu4Ge", "space_group": "C2/m", "property": "Mössbauer parameters", "of": {"nucleus": "197Au"}, "method": {"name": "r²SCAN", "program": "dft", "known_error": "Those of linear gold(I) were 11 to 38% too small, and those of square-planar gold(III) up to 1.9 mm/s off, most of all where the measured one is near zero."}, "notes": ["Spin–orbit coupling is left out, which can move the gradients at and beside Au. In our tests it moved some heavy elements' by next to nothing, and Bi's in Bi₂Se₃ by over half.", "Where the asymmetry is near 1, the signs and Vzz's axis say little."], "values": {"sites": {"Au1": {"isomer_shift_mm_per_s": null, "quadrupole_splitting_mm_per_s": 0.5, "Vzz_1e21_V_per_m2": 4.67, "asymmetry": 0.06, "Vzz_axis": "towards a neighbouring Au"}, "Au2": {"isomer_shift_mm_per_s": null, "quadrupole_splitting_mm_per_s": -1.31, "Vzz_1e21_V_per_m2": -11.2, "asymmetry": 0.82, "Vzz_axis": "along b"}}}, "structure": {"cell": {"a": 7.911, "b": 4.565, "c": 5.826, "beta": 91.93}, "sites": [["Cu", "2a", 0, 0, 0], ["Au", "4i", 0.1708, 0, 0.6118], ["Au", "4i", 0.3348, 0, 0.086], ["Ge", "2d", 0, 0.5, 0.5]], "relaxed_in": "r²SCAN", "starting_structure": "a calculated one from the Alexandria database"}, "ground_state": {"method": "r²SCAN", "program": "dft", "energy_above_hull_meV_per_atom": 103, "magnetic_order": "none"}, "notes_on_the_results": {"notes": ["The parameters are for atoms at rest. Velocities are for the γ ray of 77.3 keV. The splitting has the sign of eQVzz, for the ground level's tabulated quadrupole moment Q of +547 mb (Stone, IAEA, INDC(NDS)-0833, 2021). A site's number counts its element's sites in the structure's order.", "At Au1 the isomer shift comes out as +0.85 mm/s.", "At Au2 the isomer shift comes out as +1.12 mm/s.", "By Löwdin's projections in the DFT code, Au1's d orbitals hold 9.69 electrons, and dxy + dx²−y² − (dxz + dyz)/2 − dz² is +0.02, with z along the axis of Vzz; Au2's d orbitals hold 9.74 electrons, and dxy + dx²−y² − (dxz + dyz)/2 − dz² is 0.00, with z along the axis of Vzz. These counts move charge from anions to cations, so they compare only between sites with like neighbours, and to about 0.03 electron. A positive imbalance makes Vzz more positive, but uneven p orbitals, which aren't counted, often outweigh it.", "The isomer shift is against a source in Pt, from the density at the nucleus by a straight line that is fitted to the measured shifts of 12 sites. It misses those by nearly a fifth of their range, so the shift isn't given as a value."]}, "run_times": {"this_property": ["r²SCAN single point with electric field gradients (6 atoms, 3,888 k-points): 77 s on 16 vCPUs (Intel Xeon).", "r²SCAN single point with electric field gradients on a coarser k-mesh as a check (6 atoms, 1,728 k-points): 91 s on 4 vCPUs (Intel Xeon).", "r²SCAN single point (6 atoms, 847 k-points): 61 s on 4 vCPUs (Intel Xeon).", "Together these used 31 vCPU-minutes."]}}